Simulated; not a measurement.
{"formula": "La2ZnSi3", "space_group": "P-6m2", "property": "orbital make-up of the electronic states", "method": {"name": "r²SCAN, with Löwdin's projections of the states", "program": "our DFT code", "known_error": "In our tests on 61 crystals, our DFT code and VASP agreed within 0.05 eV on a centre and 1 point on a share nine times in ten, but another choice of orbitals often changes a share by 10 to 60% of itself, and typically moves a centre by 0.1 eV, or by 0.3 for an early metal's d and 0.7 for a metal's p."}, "notes": ["Our DFT code projects the states on free atoms' orbitals, made orthogonal by Löwdin's method, and our own script averages over energy, so counts and shares are approximate.", "A shell's centre is the mean energy of the middle 80% of its filled states, over all its element's atoms, and its marks are the means around their 10% and 90% points. Its count includes its share of the bonds, so a formally empty shell has one too.", "In our tests against measurement (in arXiv:1505.05245 and arXiv:2007.11150), r²SCAN put the d states of Zn and Cd 1.6 to 3.2 eV too high.", "Energies are from the Fermi level, and states are counted down to −12 eV, or −17 for La 5d, Zn 3d and Si 3p. A shell may have gaps between its marks, so its centre is a mean and needn't be a level. Weight in a distant band can pull a mark far out, and the centre too.", "Densities of states are of both spins, and are converged to about 5%, except beside narrow peaks and in dips. Those at the Fermi level are averaged over about 0.1 eV, so beside a steep edge they take in its tail.", "The rest of the states lies in shells that aren't named, such as most elements' outer s, or in no orbital, as between the atoms. Most metals' empty p shells aren't projected on, so their neighbours' counts and shares take in part of that weight.", "The d shell of La is wide enough to take in part of the neighbours' states, so its weight in the filled states and at the Fermi level can be too high.", "The f shell of La is empty in the free atom, so its count is mixed in from other states, and its weight in the filled states and at the Fermi level depends much on the projection."], "structure": {"cell": {"a": 4.173, "c": 8.735}, "sites": [["La", "2g", 0, 0, 0.2566], ["Zn", "1c", "1/3", "2/3", 0], ["Si", "1d", "1/3", "2/3", 0.5], ["Si", "1e", "2/3", "1/3", 0], ["Si", "1f", "2/3", "1/3", 0.5]], "relaxed_in": "r²SCAN", "starting_structure": "a calculated one, made by putting other elements into a structure from the Materials Project or the Crystallography Open Database and relaxing it with the learned potential PET-OMat"}, "values": {"filled_shells": {"La 5d": {"electrons_per_atom": 2.4, "centre_eV": -2.31, "lower_mark_eV": -7.6, "upper_mark_eV": -0.5}, "La 4f": {"electrons_per_atom": 0.2, "centre_eV": -1.83, "lower_mark_eV": -5.9, "upper_mark_eV": -0.3}, "Zn 3d": {"electrons_per_atom": 9.9, "centre_eV": -7.7, "lower_mark_eV": -8.1, "upper_mark_eV": -7.3}, "Si 3p": {"electrons_per_atom": 3.0, "centre_eV": -3.15, "lower_mark_eV": -7.2, "upper_mark_eV": -1.1}}, "states_at_the_fermi_level_per_eV_per_atom": 0.2, "mean_states_per_eV_per_atom_in_ranges_from_the_fermi_level": {"−1.5 to 0 eV": 0.49, "−0.3 to 0 eV": 0.23, "0 to 0.3 eV": 0.24, "0 to 1.5 eV": 0.49}, "shares_at_the_fermi_level_percent": {"La 5d": 48, "Si 3p": 28, "La 4f": 9, "the rest": 15}, "states_at_the_fermi_level_per_eV_per_atom_of_its_element": {"La 5d": 0.29, "La 4f": 0.052, "Zn 3d": 0.004, "Si 3p": 0.11}}, "ground_state": {"method": "r²SCAN", "program": "our DFT code", "energy_above_hull_meV_per_atom": 7, "magnetic_order": "none"}, "notes_on_the_results": {"notes": ["Within 1.5 eV of the Fermi level the density of states, per eV and atom and averaged over about 0.1 eV, is highest (0.74) at +1.15 eV. Within 1.5 eV of the Fermi level it is lowest (0.16) at −0.05 eV.", "The remaining notes are on the crystal's structure and ground state.", "The crystal lies 7 meV per atom above another structure of this formula, one from Alexandria in space group Fmmm."]}, "run_times": {"this_property": ["Our DFT code, r²SCAN single point with density of states (6 atoms, 400 k-points, 2,592-point k-mesh for the density of states): 30 s on 4 vCPUs (AMD EPYC)."]}}